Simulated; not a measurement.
{"formula": "CsLiCu2Cl4", "space_group": "I222", "property": "effective masses", "method": {"name": "r²SCAN+rVV10 without spin–orbit coupling or phonons, as the bare bands' conductivity masses, averaged over each edge's carriers at 300 K", "program": "The DFT code and BoltzTraP2 26.3.1", "known_error": "In our tests against HSE06 with spin–orbit coupling, r²SCAN's mean masses were 8% off for the electrons of 12 semiconductors and 13% off for the holes of nine, which were mostly too light."}, "notes": ["A carrier's mass is the harmonic mean over directions.", "The distance to the next band is the least at one k-point, among the states within 0.1 eV of the edge.", "Coordinates of k are in the reciprocal axes of the conventional cell.", "The remaining notes are on the crystal's structure and ground state.", "r²SCAN binds monovalent Cu in halides too weakly against divalent Cu and the metal, by 0.3 to 0.5 eV for each Cu atom in our tests against measurement. So it makes the real CuCl, CuBr and CuI unstable, and halides with less Cu too stable.", "r²SCAN+rVV10 puts Cu's and Ag's filled d levels too high, so such a compound's gap is typically 1 to 2 eV too narrow, and can close."], "values": {"electron_mass_mₑ": 0.63, "electron_masses_by_direction_mₑ": {"along a": 0.52, "along b": 0.59, "along c": 0.87}, "electron_density_of_states_mass_mₑ": 0.63, "effective_density_of_conduction_states_at_300_K_per_cm3": 1.3e+19, "conduction_bottom_at": "Γ", "distance_to_the_next_conduction_band_eV": 0.92, "hole_mass_mₑ": 1.9, "hole_masses_by_direction_mₑ": {"along b": 1.6, "along c": 1.7, "along a": 2.7}, "hole_density_of_states_mass_mₑ": 1.8, "effective_density_of_valence_states_at_300_K_per_cm3": 5.9e+19, "valence_top_at": "zone-boundary point k = (0, 0, 1)", "distance_to_the_next_valence_band_eV": 0.75}, "structure": {"cell": {"a": 6.262, "b": 7.847, "c": 8.659}, "sites": [["Cs", "2a", 0, 0, 0], ["Li", "2c", 0, 0, 0.5], ["Cu", "4j", 0, 0.5, 0.1482], ["Cl", "8k", 0.2277, 0.1613, 0.3367]], "relaxed_in": "r²SCAN+rVV10", "starting_structure": "a calculated one from the Alexandria database"}, "ground_state": {"method": "r²SCAN+rVV10", "program": "dft", "energy_above_hull_meV_per_atom": 56, "magnetic_order": "none"}, "run_times": {"this_property": ["r²SCAN+rVV10 single point with band energies (8 atoms, 45 k-points, bands at 51 k-points): 10 s on 4 vCPUs (AMD EPYC).", "r²SCAN+rVV10 single point with band energies, 4 runs (8 atoms, 45 k-points): from 6 s (bands at 120 k-points) to 22 s (bands at 144 k-points) on 16 vCPUs, summing to 54 s.", "BoltzTraP2, band interpolation and Boltzmann transport (8 atoms, 2 bands, 275 irreducible k-points): 3 s on 4 vCPUs (AMD EPYC).", "Together these used 15 vCPU-minutes."]}}